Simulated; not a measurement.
{"formula": "Y2AuIn", "space_group": "Amm2", "property": "Bader charges", "method": {"name": "r²SCAN, with Bader's analysis of the density", "program": "our DFT code", "known_error": "In our tests on over 100 crystals, our DFT code's and VASP's mean charges of an element differed by 0.01 e in the median, and by about 0.3 e at most, in perchlorates, where our DFT code's match a calculation with all the electrons."}, "notes": ["Sites are numbered by element in the order of the structure's list, and are given only where an element's atoms differ by 0.05 e or more.", "A Bader charge is not an oxidation state: in a salt it's usually smaller, and in an alloy it also counts how the atoms share the space.", "Our own script averages the atoms' charges, and gives any maximum of the density on a bond between two like atoms of a non-metal or metalloid to those atoms.", "Electrons between the atoms, as in an electride, count as an atom's unless the density has a maximum there.", "The values leave out spin–orbit coupling."], "caution": "The crystal's structure or ground state is in some doubt; see the notes after the results.", "values": {"mean_charges_e": {"Y": 1.66, "Au": -1.91, "In": -1.41}, "charges_of_unlike_sites_e": {"Y1": 1.62, "Y2": 1.7}, "mean_basin_volumes_Å3": {"Y": 17.4, "Au": 34.5, "In": 33.6}}, "structure": {"cell": {"a": 4.616, "b": 3.901, "c": 11.44}, "sites": [["Y", "2a", 0, 0, 0], ["Y", "2b", 0.5, 0, 0.2897], ["Au", "2a", 0, 0, 0.7325], ["In", "2b", 0.5, 0, 0.568]], "relaxed_in": "r²SCAN", "starting_structure": "a calculated one from the Alexandria database"}, "ground_state": {"method": "r²SCAN", "program": "our DFT code", "energy_above_hull_meV_per_atom": 45, "magnetic_order": "none"}, "notes_on_the_results": {"notes": ["The remaining notes are on the crystal's structure and ground state.", "Another structure of this formula, one from Alexandria in space group P4/mmm, lies 17 meV per atom below the crystal."]}, "run_times": {"this_property": ["Our DFT code, r²SCAN single point with Bader charges (4 atoms, 1,920 k-points): 38 s on 4 vCPUs (AMD EPYC)."]}}